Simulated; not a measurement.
{"formula": "CePdHg", "space_group": "P-62m", "property": "electric field gradients and quadrupole couplings", "method": {"name": "r²SCAN", "program": "dft", "known_error": "In our tests on 74 crystals, none a known magnet or with a U, 83 quadrupole couplings lay typically 10% from the measured ones, but small ones can be far off, and in four salts with nearly degenerate d orbitals Fe's Mössbauer splittings were mostly 1.6 to 3 times too large."}, "notes": ["Spin–orbit coupling is left out, which can move the gradients at and beside Ce and Hg. In our tests it moved some heavy elements' by next to nothing, and Bi's in Bi₂Se₃ by over half.", "The gradients are those of the magnetic state, whose order, uneven filling of the orbitals or slight distortion can give a site a gradient or an asymmetry that the structure's symmetry forbids.", "The remaining notes are on the crystal's structure and ground state.", "r²SCAN leaves the 4f electron of trivalent Ce at the Fermi level, which can make an insulator a metal. A partly filled 4f shell has several states in r²SCAN, and a calculation can end in one that is up to 0.1 eV per atom above the lowest.", "r²SCAN can give a metal moments that are too large, or that the real one lacks, and can choose the wrong order."], "caution": "Some of these results are doubtful; see the notes after them.", "structure": {"cell": {"a": 7.768, "c": 3.973}, "sites": [["Ce", "3f", 0.3995, 0, 0], ["Pd", "1a", 0, 0, 0], ["Pd", "2d", "1/3", "2/3", 0.5], ["Hg", "3g", 0.7386, 0, 0.5]], "relaxed_in": "r²SCAN", "starting_structure": "a calculated one from the Materials Project"}, "values": {"sites": null}, "ground_state": {"method": "r²SCAN", "program": "dft", "energy_above_hull_meV_per_atom": 0, "magnetic_order": "antiferromagnetic", "kind_of_order_is_decided_in_this_method": false}, "notes_on_the_results": {"notes": ["The gradients are for atoms at rest. Vzz is the tensor's principal value of largest size, in 10²¹ V/m², and η its asymmetry. C_Q is the size of eQVzz/h, for ²⁰¹Hg, which has spin 3/2 and Q = +387 mb (Stone, IAEA, INDC(NDS)-0833, 2021). A site's number counts its element's sites in the structure's order. None is given as a value, since a gradient at Hg didn't settle.", "The gradient at Hg didn't settle, since its Vzz of about +6.98 changes by 4.09 on a coarser mesh of k-points.", "Vzz at other sites: Ce −11.3, Pd1 −2.98, Pd2 +12.7. Vzz at Ce is unsure, since the f shell may be partly filled, and this calculation can't be relied on for which of its orbitals are filled. Vzz at Pd1 is unsure, since it changes much with the k-points.", "At another element's site that isn't called unsure, a coarser mesh of k-points may change the gradient by up to a quarter, or by 0.04 × 10²¹ V/m² where it is small.", "The remaining notes are on the crystal's structure and ground state.", "The magnetic order is undecided, since the states that were compared may fill their orbitals differently."]}, "run_times": {"this_property": ["r²SCAN single point with electric field gradients (18 atoms, 8×8×8 k-mesh, spin-polarised, 800 eV cutoff): 4.0 min on 32 vCPUs (AMD EPYC).", "r²SCAN single point with electric field gradients (18 atoms, 7×7×7 k-mesh, spin-polarised, 800 eV cutoff): 6.2 min on 16 vCPUs (AMD EPYC).", "Together these used 3.8 vCPU-hours."]}}